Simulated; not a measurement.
{"formula": "MgSb", "space_group": "Pbca", "property": "band gap", "method": {"name": "HSE06, without phonons or spin–orbit coupling, but for the values that name the coupling", "program": "dft", "known_error": "In our tests on 27 semiconductors to which it gave under 1 eV, HSE06 missed the measured gap by 0.2 eV on average."}, "notes": ["HSE06's band edges were sought on its k-mesh, at points where the ground state's bands lie at or near their edges, and where its own levels pointed to a narrower gap. So a place that symmetry doesn't fix is usually taken from those bands, and is only rough.", "The change that spin–orbit coupling makes to the gap is from HSE06 made self-consistent with it.", "In our tests on 16 gaps under 4 eV, HSE06 with the coupling was 0.2 eV narrower than measured on average, and it can be 1 eV narrower in an ionic crystal.", "Coordinates of k are in the reciprocal axes of the conventional cell."], "structure": {"cell": {"a": 6.42, "b": 8.471, "c": 7.898}, "sites": [["Mg", "8c", 0.0144, 0.1001, 0.1872], ["Sb", "8c", 0.167, 0.1069, 0.5499]], "relaxed_in": "r²SCAN+rVV10", "starting_structure": "a calculated one from the Alexandria database"}, "values": {"band_gap_eV": 0.72, "gap_type": "indirect", "valence_top_at": "zone-boundary point k = (0.5, 0, 0)", "conduction_bottom_at": "near k = (0.46, 0, 0.39)", "least_direct_gap_eV": 0.96, "least_direct_gap_at": "near k = (0.44, 0, 0.01)", "band_gap_with_spin_orbit_eV": 0.65, "least_direct_gap_with_spin_orbit_eV": 0.9}, "ground_state": {"method": "r²SCAN+rVV10", "program": "dft", "energy_above_hull_meV_per_atom": 48, "band_gap_eV": 0.54, "band_gap_with_spin_orbit_eV": 0.49, "magnetic_order": "none"}, "run_times": {"this_property": ["HSE06 single point with band energies (16 atoms, 54 k-points, bands at 7 k-points): 32 s on 32 vCPUs (AMD EPYC).", "HSE06 single point with band energies (16 atoms, 12 k-points, bands at 3 k-points): 16 s on 16 vCPUs (AMD EPYC).", "HSE06+SOC single point with band energies (16 atoms, 12 k-points, bands at 3 k-points): 66 s on 32 vCPUs (AMD EPYC).", "Together these used 57 vCPU-minutes."]}}